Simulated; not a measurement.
{"formula": "Mg3Ag2In3", "space_group": "R32", "property": "Bader charges", "method": {"name": "r²SCAN, with Bader's analysis of the density", "program": "our DFT code", "known_error": "In our tests on over 100 crystals, our DFT code's and VASP's mean charges of an element differed by 0.01 e in the median, and by about 0.3 e at most, in perchlorates, where our DFT code's match a calculation with all the electrons."}, "notes": ["A Bader charge is not an oxidation state: in a salt it's usually smaller, and in an alloy it also counts how the atoms share the space.", "Our own script averages the atoms' charges, and gives any maximum of the density on a bond between two like atoms of a non-metal or metalloid to those atoms.", "Electrons between the atoms, as in an electride, count as an atom's unless the density has a maximum there."], "values": {"mean_charges_e": {"Mg": 1.52, "Ag": -1.07, "In": -0.8}, "mean_basin_volumes_Å3": {"Mg": 7.2, "Ag": 28.4, "In": 30.5}}, "structure": {"cell": {"a": 7.856, "c": 9.531}, "sites": [["Mg", "9d", 0.2803, 0, 0], ["Ag", "6c", 0, 0, 0.2389], ["In", "9e", 0.7214, 0, 0.5]], "relaxed_in": "r²SCAN", "starting_structure": "a calculated one from the Alexandria database"}, "ground_state": {"method": "r²SCAN", "program": "our DFT code", "energy_above_hull_meV_per_atom": 53, "magnetic_order": "none"}, "run_times": {"this_property": ["Our DFT code, r²SCAN single point with Bader charges (8 atoms, 9×9×9 k-mesh): 43 s on 4 vCPUs (Intel Xeon)."]}}